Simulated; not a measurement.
{"property": "binding of a point defect to a dislocation", "host": "InP", "host_structure": "zinc-blende", "dislocation": "30° Shockley partial", "burgers_vector": "1/6⟨112⟩, 2.41 Å long", "line": "⟨110⟩", "glide_plane": "{111}", "core": "P core", "form": "glide set, with its core atoms paired along the line", "defect": "Sn in place of In", "series": ["Substitutes for In, and its vacancy, at the 30° Shockley partial (P core) in InP, by defect", "Sn in place of In at the dislocations of InP, by dislocation"], "definition": "The defect's energy in the perfect crystal less that at its best place found at the core, each over the same cell without it, so that a positive value means attraction. The defect is defined by the atoms added and removed, and may take any shape. The main value has the Fermi level at the middle of each method's own gap, and on each side the charge that HSE06 makes stable there, among those found. The cores' own bands keep their filling.", "cell": "A periodic cell of 576 atoms, 16.7 Å long along the line, has two straight dislocations of opposite sign, joined by a ribbon of intrinsic stacking fault. Each lies 20 Å from the nearest other, and the cell was strained to cancel its mean stress, except along the line. The two cores are chemically unlike, and can carry opposite charges, which shifts each one's electrostatic potential. One dislocation takes the defect.", "method": "Plane-wave PAW DFT in our DFT code, at 0 K, with no vibrations or spin–orbit coupling. Every run has a cutoff of 330 eV (the middle of its fade, and below the program's default for many elements) and Gaussian smearing of 0.01 eV. r²SCAN relaxed the structures, at its own lattice. The values in HSE06 and a dielectric-dependent r²SCAN hybrid (10.3% exact exchange, which is 1/ε∞ in r²SCAN) are single points on those. Each supercell's energy follows our DFT code's search for lower electronic states, magnetic ones included. The reference is a perfect supercell of 576 atoms with the same length along the line. Forces are under 0.02 eV/Å, at the k-point (¼, ¼, ¼). Charged cells have Kumagai and Oba's correction, with r²SCAN's static permittivity (a mean of 12.7), and the two cells are aligned by the potential at the atoms farthest from the cores. A charge counts only where our own test finds its carriers bound to the defect, and not spread through the cell or along a core. A carrier that only a hybrid's own relaxation would trap is missed.", "search": "At the core the learned potential PET-MAD made 67 relaxations, from unlike sites and from random leaps. At each charge of the main search another learned potential relaxed 47 starts. DFT relaxed 26 structures: the lowest of those and some sites picked for their strain or bonding, and at other charges its own lowest and some with a bond opened. The perfect crystal was searched likewise, with 3 in DFT.", "known_errors": "This kind of calculation missed its small check against measurements. In Si, r²SCAN binds neutral O 44% and neutral B 90% more strongly than measured, and neutral Au 53% more weakly, though measurements average over sites. A weaker check of sites, mostly against images of nitride alloys, passed with 9 of 10: in eight cases in GaN, AlN and diamond (four from one experiment) r²SCAN puts the solute on the observed side of the core, as its size alone would, and in GaN it picks the dislocation that gathers more Al, but not the one that gathers more Mg. Binding energies in other hosts, and the charge levels, are unchecked. In 15 repeats, a cell with 1.8 times the atoms changed r²SCAN's binding by 0.025 eV (3%) on average, and by up to 0.08 eV (20%) for a charged dopant in GaAs. In 5, a longer line changed it by 0.016 eV (1%) on average. In 29 random cases, two searches from different seeds, one twice as wide and neither with exchanges of atoms, gave main values within 0.05 eV in 25. For a vacancy and an interstitial in SiC they differed by 0.6 and 0.7 eV (19 and 66%). In 6 cases the energy at some charge differed by over 0.1 eV, so the other charges and the levels are less sure. On 67 bindings in 14 semiconductors, r²SCAN in VASP differed by 0.024 eV (2%) on average, and at most by 0.18 eV (43%), for Cu in InP. That leaves out five in which VASP ended in another spin state, and those in which it gave no value. In 58 tests of r²SCAN, PBEsol and RPBE on small cells, these settings gave forces within 0.5% of those at 600 eV with the default cores.", "doubts": ["A charged defect's binding here includes the electrostatic potential of a charged line, which depends on the distance to the other core, and in a real crystal on its screening.", "Some of these results are doubtful; see the notes after them."], "charge": {"at_the_core": 1, "in_the_perfect_crystal": 1}, "binding_energy_eV": {"r²SCAN": 0.02, "HSE06": 0.02, "dielectric-dependent r²SCAN hybrid": 0.02}, "agreement": "At least one is within 0.03 eV of zero, so the sign is unsure. They span 0.00 eV, or 0% of their mean size.", "by_charge": {"+1": {"r²SCAN at the core": "4 P at 2.49–2.53 Å, 0.0 μB", "r²SCAN in the perfect crystal": "4 P at 2.54 Å, 0.0 μB", "binding_eV": {"r²SCAN": 0.02, "HSE06": 0.02}}, "0": {"r²SCAN at the core": "4 P at 2.49–2.54 Å, 1.0 μB, and metastable, as freeing carriers to a band gains 0.15 eV", "r²SCAN in the perfect crystal": "leaves electrons in a band"}, "−1": {"r²SCAN at the core": "4 P at 2.46–2.59 Å, 0.0 μB", "r²SCAN in the perfect crystal": "leaves electrons in a band"}, "−2": {"r²SCAN at the core": "4 P at 2.61–2.74 Å, 1.0 μB, but not stable while the clean core is neutral, so the core itself may hold these carriers", "r²SCAN in the perfect crystal": "not calculated"}, "−3": {"r²SCAN at the core": "4 P at 2.66–2.79 Å, 0.0 μB, but not stable while the clean core is neutral, so the core itself may hold these carriers", "r²SCAN in the perfect crystal": "not calculated"}}, "charge_levels": {"about": "Transitions between the charges that count, in eV above the perfect crystal's valence edge, so with no shallow, hydrogen-like ones. HSE06 has only the charges that r²SCAN makes stable in or near its gap, at the core or in the crystal. The core's are given only within the window in which the clean core stays neutral, as judged by the clean array's bands and by opening a bond to trap two carriers.", "r²SCAN": {"crystal's_gap": 1.03, "in_the_perfect_crystal": "none found", "window": [0.49, 0.99], "at_the_core": {"+1/−1": 0.74}, "binding_eV_with_the_Fermi_level_at_the_window's_ends": [0.02, 0.52]}, "HSE06": {"crystal's_gap": 1.36, "in_the_perfect_crystal": "none found", "window": [0.55, 1.29], "at_the_core": {"+1/−1": 1.04}, "binding_eV_with_the_Fermi_level_at_the_window's_ends": [0.02, 0.53]}}, "by_place": {"about": "r²SCAN's binding at each unlike place that it relaxed, with the charge +1 there and in the perfect crystal. It leaves out 1 where the defect didn't hold that charge or the other dislocation changed, which may be lower.", "columns": ["x from the core's middle (Å)", "y", "the clean site's volume (% over the crystal's)", "nearest atoms", "binding (eV)"], "rows": [[1.0, -6.4, -2.6, "4 P at 2.49–2.53 Å", 0.02], [-9.3, 10.8, 0.1, "4 P at 2.54–2.55 Å", 0.01, "between the dislocations"], [5.6, 0.5, -1.6, "4 P at 2.49–2.55 Å", -0.02], [-2.5, 0.5, 0.7, "4 P at 2.51–2.58 Å", -0.12], [2.0, 0.5, 0.2, "4 P at 2.51–2.57 Å", -0.13], [-3.3, 3.9, 0.2, "4 P at 2.55–2.57 Å", -0.13], [1.9, 0.5, 9.8, "4 P at 2.53–2.66 Å", -0.32]]}, "structures_in_r²SCAN": {"about": "Of the main states. Atoms are given in Å from the guest, with z along the line, and at the core y normal to {111}. The crystal's nearest neighbours are 2.56 Å apart. A Löwdin charge depends on its basis, and suits only a comparison of the two places.", "clean_core": {"period_ang": 8.35, "in_8.35_ang_of_line": {"rings_of_3_4_5_or_7_atoms": {"5": 3}, "atoms_without_their_four_usual_neighbours": {"P bonded to 3 In and 1 P": 2}}, "shortest_and_longest_bonds_ang": {"In–P": [2.51, 2.68], "P–P": [2.24, 2.24]}, "least_and_greatest_bond_angle_deg": [89, 127]}, "at_the_core": {"ang_from_the_core's_middle": 6.5, "side": "the extra half-plane's (compressed)", "clean_site's_Voronoi_volume_percent_over_the_crystal's": -2.6, "clean_site's_neighbours": {"P": 4}, "electron's_potential_energy_at_the_clean_site_over_the_far_atoms'_eV": 0.01, "nearest_atoms": "4 P at 2.49–2.53 Å", "ang_off_its_site": 0.03, "host_atoms_that_moved_over_0.3_bonds": 0, "Lowdin_charge_e": 0.6, "moment_added_to_the_cell_muB": 0.0, "charge_correction_eV": 0.06, "atoms": ["Sn 0.00 0.00 0.00", "P 0.04 2.49 0.01", "P 1.18 -0.73 2.10", "P -2.42 -0.74 0.12", "P 1.17 -0.73 -2.12", "In 1.20 -3.31 2.06", "In 3.61 0.15 1.95", "In -2.42 -3.32 0.09", "In 1.19 -3.32 -2.13", "In -3.65 0.10 -1.97", "In -1.27 3.44 -1.95", "In -1.23 3.44 2.02", "In -0.08 0.20 -4.19", "In -0.08 0.20 4.20", "In 3.61 0.14 -2.23", "In 2.41 3.51 -0.20", "In -3.64 0.12 2.25"]}, "in_the_perfect_crystal": {"nearest_atoms": "4 P at 2.54 Å", "ang_off_its_site": 0.0, "host_atoms_that_moved_over_0.3_bonds": 0, "Lowdin_charge_e": 0.59, "moment_added_to_the_cell_muB": 0.0, "charge_correction_eV": 0.06, "atoms": ["Sn 0.00 0.00 0.00", "P -2.39 -0.85 0.00", "P 0.00 2.54 0.00", "P 1.20 -0.85 2.07", "P 1.20 -0.85 -2.07", "In -3.62 0.02 -2.12", "In 1.20 -3.44 -2.08", "In 3.64 0.02 -2.08", "In 3.64 0.02 2.08", "In 1.20 -3.44 2.08", "In -3.62 0.02 2.12", "In -1.22 3.41 2.12", "In -1.22 3.41 -2.12", "In -2.40 -3.44 0.00", "In 2.45 3.41 0.00", "In -0.02 0.02 4.20", "In -0.02 0.02 -4.20"]}}, "notes_on_the_results": {"doubts": ["The defect is hardly bound or is repelled, so the value is only that of the best place tried, 7 Å from the core's middle, and would tend to zero farther out."]}, "run_times": ["r²SCAN relaxation of the host alone in the dipole's cell, with a search for lower electronic states, in our DFT code (576 atoms): 53 s on one H100.", "a search of a defect's sites and shapes, with the learned potential PET-MAD, 2 runs (576 atoms): 217 to 240 s each on 16 vCPUs (AMD EPYC).", "r²SCAN relaxation of the defect in the dipole's cell, with a search for lower electronic states, in our DFT code, 26 runs (576 atoms): 48 to 182 s each on one H100.", "relaxations with a learned potential, and not DFT, 8 runs (576 atoms): 5 to 11 s each on one shared H100.", "r²SCAN relaxation of the host after the guest has left, in the dipole's cell, with a search for lower electronic states, in our DFT code, 6 runs (576 atoms): 53 to 84 s each on one H100.", "HSE06 single point of the defect in the dipole's cell, with a search for lower electronic states, in our DFT code, 3 runs (576 atoms): 125 to 131 s each on one H100.", "HSE06 single point of the host alone in the dipole's cell, with a search for lower electronic states, in our DFT code (576 atoms): 116 s on one H100.", "r²SCAN relaxation of carriers that the clean core traps, in the dipole's cell, with a search for lower electronic states, in our DFT code, 2 runs (576 atoms): 64 to 370 s each on one H200.", "HSE06 single point of carriers that the clean core traps, in the dipole's cell, with a search for lower electronic states, in our DFT code (576 atoms): 123 s on one H100.", "dielectric-dependent r²SCAN hybrid single point of the defect in the dipole's cell, with a search for lower electronic states, in our DFT code (576 atoms): 162 s on one H100.", "dielectric-dependent r²SCAN hybrid single point of the host alone in the dipole's cell, with a search for lower electronic states, in our DFT code (576 atoms): 146 s on one H200.", "r²SCAN relaxation of the host alone in the perfect supercell, with a search for lower electronic states, in our DFT code (576 atoms): 46 s on one H100.", "r²SCAN relaxation of the defect in the perfect supercell, with a search for lower electronic states, in our DFT code, 3 runs (576 atoms): 51 to 76 s each on one H100.", "HSE06 single point of the defect in the perfect supercell, with a search for lower electronic states, in our DFT code (576 atoms): 124 s on one H100.", "HSE06 single point of the host alone in the perfect supercell, with a search for lower electronic states, in our DFT code (576 atoms): 111 s on one H200.", "dielectric-dependent r²SCAN hybrid single point of the defect in the perfect supercell, with a search for lower electronic states, in our DFT code (576 atoms): 165 s on one H100.", "dielectric-dependent r²SCAN hybrid single point of the host alone in the perfect supercell, with a search for lower electronic states, in our DFT code (576 atoms): 148 s on one H200."]}